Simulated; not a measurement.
{"formula": "CdS", "space_group": "P6_3mc", "property": "orbital make-up of the electronic states", "method": {"name": "r²SCAN+rVV10, with Löwdin's projections of the states", "program": "our DFT code", "known_error": "In our tests on 61 crystals, our DFT code and VASP agreed within 0.05 eV on a centre and 1 point on a share nine times in ten, but another choice of orbitals often changes a share by 10 to 60% of itself, and typically moves a centre by 0.1 eV, or by 0.3 for an early metal's d and 0.7 for a metal's p."}, "notes": ["Our DFT code projects the states on free atoms' orbitals, made orthogonal by Löwdin's method, and our own script averages over energy, so counts and shares are approximate.", "A shell's centre is the mean energy of the middle 80% of its filled states, over all its element's atoms, and its marks are the means around their 10% and 90% points. Its count includes its share of the bonds, so a formally empty shell has one too.", "In our tests against measurement (in arXiv:1505.05245 and arXiv:2007.11150), r²SCAN put the d states of Zn and Cd 1.6 to 3.2 eV too high.", "Energies are from the valence-band top, and states are counted down to −17 eV. A shell may have gaps between its marks, so its centre is a mean and needn't be a level. Weight in a distant band can pull a mark far out, and the centre too.", "The shares of the highest filled and the lowest empty state are means over any states that are degenerate with them. Those within 0.3 eV can differ, since a flatter band nearby can outweigh that state.", "The remaining notes are on the crystal's structure and ground state.", "A crystal with this formula and space group has been made, but this one began from another, predicted structure, and needn't have the same arrangement of atoms.", "The gap in r²SCAN+rVV10 is typically 20 to 30% too narrow, by our tests."], "caution": "Some of these results are doubtful; see the notes after them.", "values": {"filled_shells": {"Cd 4d": {"electrons_per_atom": 10.0, "centre_eV": -7.55, "lower_mark_eV": -7.8, "upper_mark_eV": -6.9}, "S 3p": {"electrons_per_atom": 5.2, "centre_eV": -2.02, "lower_mark_eV": -4.9, "upper_mark_eV": -0.7}}, "shares_within_0.3_eV_of_the_valence_band_top_percent": {"S 3p": 91, "Cd 4d": 8, "the rest": 2}, "shares_within_0.3_eV_of_the_conduction_band_bottom_percent": {"S 3p": 8, "the rest": 91}, "shares_of_the_highest_filled_state_percent": {"S 3p": 91, "Cd 4d": 8, "the rest": 1}, "shares_of_the_lowest_empty_state_percent": {"the rest": 100}}, "structure": {"cell": {"a": 4.141, "c": 13.489}, "sites": [["Cd", "2a", 0, 0, 0], ["Cd", "2b", "1/3", "2/3", 0.2502], ["S", "2a", 0, 0, 0.188], ["S", "2b", "1/3", "2/3", 0.4382]], "relaxed_in": "r²SCAN+rVV10", "starting_structure": "a calculated one from the Alexandria database"}, "ground_state": {"method": "r²SCAN+rVV10", "program": "our DFT code", "energy_above_hull_meV_per_atom": 0, "magnetic_order": "none"}, "notes_on_the_results": {"notes": ["The rest of the states lies in shells that aren't named, such as most elements' outer s, or in no orbital, as between the atoms. At the conduction-band bottom it is so large that the named shells are a poor description. Most metals' empty p shells aren't projected on, so their neighbours' counts and shares take in part of that weight."]}, "run_times": {"this_property": ["Our DFT code, r²SCAN+rVV10 single point with density of states (8 atoms, 147 k-points, 1,280-point k-mesh for the density of states): 13 s on 16 vCPUs (AMD EPYC)."]}}